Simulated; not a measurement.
{"formula": "CsBe2MnCl8", "space_group": "P-1", "property": "magnetic ground state among collinear orders", "method": {"name": "r²SCAN+U+rVV10 (U = 1.7 eV on Mn)", "program": "dft", "known_error": "On oxides and halides with a U in our tests, it told rightly whether a magnet has a net moment or is an antiferromagnet in 158 of 184, missed measured ordered moments by 0.3 μB on average, and gave an order to 10 of 11 that really have none. Its competing phases and elements may have used any of our builds. Put on one zero, their energies agreed within 0.13 meV per atom in nine of ten, but about one magnetic run in fifty ended in another state."}, "notes": ["The moments are spins alone, and a site's is that within a sphere whose radius is about 0.4 of its atom's shortest bond.", "A label such as Cl4 counts that element's sites, in the structure's order.", "In our tests on five chlorides and bromides, the gap in r²SCAN with a U was up to 1.5 eV too narrow."], "caution": "Some of these results are doubtful; see the notes after them.", "values": {"magnetic_order": "ferromagnetic", "kind_of_order_is_decided_in_this_method": false, "net_moment_μB_per_formula_unit": 4.0, "magnetisation_T": 0.17, "site_moments_μB": {"Mn": 3.9, "Cl4": -0.04, "Cl1": -0.04}, "list_of_orders_from_another_structure_or_filling": [{"order": "parallel spins", "energy_meV_per_magnetic_atom": 0}, {"order": "spins opposed in none of the Mn–Mn pairs at 5.94 Å, none at 5.96 Å and all at 9.58 Å", "energy_meV_per_magnetic_atom": 0.3}, {"order": "spins opposed in none of the Mn–Mn pairs at 5.94 Å, all at 5.96 Å and none at 9.58 Å", "energy_meV_per_magnetic_atom": 0.9}, {"order": "spins opposed in all of the Mn–Mn pairs at 5.94 Å, none at 5.96 Å and none at 9.58 Å", "energy_meV_per_magnetic_atom": 1.8}]}, "structure": {"cell": {"a": 5.944, "b": 5.964, "c": 9.583, "alpha": 74.83, "beta": 72.46, "gamma": 61.56}, "sites": [["Cs", "1a", 0, 0, 0], ["Be", "2i", 0.2289, 0.2374, 0.2718], ["Mn", "1h", 0.5, 0.5, 0.5], ["Cl", "2i", 0.1255, 0.4592, 0.6539], ["Cl", "2i", 0.22, 0.8952, 0.336], ["Cl", "2i", 0.3108, 0.323, 0.0577], ["Cl", "2i", 0.4689, 0.7667, 0.6527]], "relaxed_in": "r²SCAN+U+rVV10 (U = 1.7 eV on Mn)", "starting_structure": "a calculated one from the Alexandria database"}, "ground_state": {"method": "r²SCAN+U+rVV10", "program": "dft", "energy_above_hull_meV_per_atom": 52}, "notes_on_the_results": {"notes": ["By their coarse meshes of k-points, the list's energies can be several meV off.", "The runs in the list of orders had another structure, spin state or filling of the orbitals than the ground state, so their energies don't measure the coupling of its spins.", "The crystal's relaxation moved far from the starting structure.", "The crystal's relaxation began in space group R-3 with 12 atoms in the primitive cell, and didn't keep that symmetry.", "The magnetic order is undecided, since the lowest states are too close to rank with confidence. One of them has opposed spins and no net moment, and the values are for another.", "This is the lowest state found from 15 collinear starts. The list's distances and energies, per Mn, are from rougher runs with fewer k-points, on one structure close to the final one. With the two compared states relaxed and with the full k-points, the best other state lies 0.2 meV per Mn higher. In the rougher runs, an opposed order at +1.8 meV per Mn has a gap in r²SCAN+U+rVV10 that is 0.12 eV wider than parallel spins'. The list leaves out further states, from +3.1 up.", "The starting structure's symmetry leaves electrons in a partly filled degenerate level, so strains that split it were tried too, and led to this state.", "Parallel spins gain 110 meV per Mn on leaving the crystal's symmetry, under which the electrons share a degenerate level's orbitals equally. That comes from filling some of those orbitals rather than others, together with the distortion, and mostly from the filling if the atoms hardly move.", "The electrons with a U may settle in several states, and this is the lowest that a search found in this cell."]}}